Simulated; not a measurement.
{"formula": "NaPmIn2I6", "space_group": "R3", "property": "refractive index and optical absorption", "method": {"name": "r²SCAN+rVV10 by independent particles, moved to HSE06's gap, without excitons, local fields, phonons or spin–orbit coupling", "program": "our DFT code", "known_error": "We have no test with 4f electrons held in the core, and in our tests on 54 other crystals with direct gaps over 1.2 eV, it missed the refractive index measured below the gap by 3% on average."}, "notes": ["If p, d or f levels of I form a band edge, spin–orbit coupling mixes them, which can brighten a weak or forbidden transition, though not one that parity forbids, and can shrink the spread between polarisations. The 4f electrons of Pm are held in the core, so every transition from or to them is missing, and the real crystal can absorb light below these onsets.", "The onsets share the error of HSE06's gap. In our tests on six semiconductors with 4f electrons in the core, HSE06's gap was narrower than the measured one, mostly an edge of absorption, by 0.35 eV on average and by up to 0.6.", "The remaining notes are on the crystal's structure and ground state.", "Pm is calculated as trivalent, with its 4f electrons held in the core, so their moment and levels are left out. Its PAW file is pslibrary's, regenerated with an added f projector that was set by agreement with VASP.", "The gap in r²SCAN+rVV10 is usually too narrow, but the 4f levels that are left out, above all Pr's and Tb's, can really lie inside a wide gap, and make the real one narrower still.", "The ground state's values with spin–orbit coupling are our DFT code's without it, plus the changes that VASP finds in r²SCAN, since our DFT code can't add it with our PAW files that hold 4f electrons in the core."], "caution": "Some of these results are doubtful; see the notes after them.", "structure": {"cell": {"a": 8.421, "c": 20.724}, "sites": [["Na", "3a", 0, 0, 0], ["Pm", "3a", 0, 0, 0.4943], ["In", "3a", 0, 0, 0.2847], ["In", "3a", 0, 0, 0.7929], ["I", "9b", -0.0041, 0.3968, 0.2396], ["I", "9b", 0.0646, 0.7089, 0.0696]], "relaxed_in": "r²SCAN+rVV10", "starting_structure": "a calculated one from the Alexandria database"}, "values": {"refractive_index_at_long_wavelengths": 2.17, "electronic_permittivity": 4.71, "refractive_index_at_589_nm": 2.31, "refractive_index_at_589_nm_by_polarisation": {"across c": 2.34, "along c": 2.25}, "birefringence_at_long_wavelengths": 0.059, "birefringence_at_589_nm": 0.084, "abbe_number": 10, "onset_of_direct_absorption_at_1_per_μm_eV": 3.35, "onset_above_band_gap_eV": 0.1, "onset_of_direct_absorption_at_10_per_μm_eV": 3.44, "direct_absorption_at_589_nm_per_μm": 0, "efficiency_of_an_ideal_solar_cell_0.5_μm_thick_by_direct_absorption_percent": 1.9}, "ground_state": {"method": "r²SCAN+rVV10", "program": "our DFT code", "energy_above_hull_meV_per_atom": 54, "magnetic_order_without_4f_moments": "none"}, "notes_on_the_results": {"notes": ["Every transition is moved up by 0.47 eV, which makes the least direct gap 3.34 eV, as in HSE06. The band gap in HSE06 is 3.24 eV, and without phonons nothing is absorbed between the two.", "The transition across r²SCAN+rVV10's least direct gap, at Γ, is weak: its Kane energy 2|p|²/m is 0.94 eV, as a mean over polarisations (1.4 across c and 0.00 along c). That is summed over the 2 transitions within about 0.03 eV of the lowest. The first transition at that point whose mean Kane energy is 1 eV or more lies 1.11 eV higher.", "Some polarisation reaches 1 per μm at 3.34 eV, and at 3.42 eV all of them do, a spread of 0.08 eV. By axis, it is first reached at 3.34 eV across c and 3.42 eV along c.", "Up to 10 eV, the mean ε₂, smoothed by 0.1 eV, has peaks of 4.8 at 3.6 eV, 7.6 at 4.6 eV, 8.8 at 5.4 eV and 5.9 at 6.5 eV.", "Spin–orbit coupling, which is left out, narrows the least direct gap by an estimated 0.08 eV, and may move the onsets by as much."]}, "run_times": {"this_property": ["Our DFT code, HSE06 single point with band energies (10 atoms, 3×3×3 k-mesh, bands at 4 k-points): 2.1 min on 16 vCPUs (Intel Xeon).", "Our DFT code, r²SCAN+rVV10 single point with independent-particle optics (10 atoms, 50 k-points, 150 bands, k·p interpolation between the k-points): 74 s on 4 vCPUs (Intel Xeon).", "Our DFT code, r²SCAN+rVV10 single point with independent-particle optics (10 atoms, 50 k-points, 1 k-point for the optics, 33 empty bands): 53 s on 4 vCPUs (Intel Xeon).", "Together these used 42 vCPU-minutes."]}}